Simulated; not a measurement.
{"formula": "SrPtSb", "space_group": "P-6m2", "property": "core-level binding energy in X-ray photoemission", "of": {"line": "Pt 4f7/2"}, "method": {"name": "HSE06 without the valence electrons' spin–orbit coupling, with a core electron lifted to the Fermi level on one atom in a supercell of 54 atoms, and the valence electrons relaxed (ΔSCF)", "program": "dft", "known_error": "In our tests without moments, this calculation in HSE06 put 15 measured lines of elements past Ti too low by 0.4 to 2.8 eV, so only differences between one element's crystals should be set against measurements."}, "notes": ["The energies are the calculation's own, with no measured line to set their scale. In the supercell, the DFT code's search for a lower state of the electrons was off. Satellites, vibrations and surfaces are left out.", "The remaining notes are on the crystal's structure and ground state.", "A real form can lie above another if it is made at high pressure or temperature. DFT can also misrank two forms, as r²SCAN puts rutile above anatase, and hcp Co above bcc."], "structure": {"cell": {"a": 4.514, "c": 4.512}, "sites": [["Sr", "1a", 0, 0, 0], ["Pt", "1d", "1/3", "2/3", 0.5], ["Sb", "1f", "2/3", "1/3", 0.5]], "relaxed_in": "r²SCAN+rVV10", "starting_structure": "a calculated one from the Materials Project"}, "values": {"binding_energy_from_the_fermi_level_eV": 69.91, "counted_from": "the Fermi level"}, "ground_state": {"method": "r²SCAN+rVV10", "program": "dft", "energy_above_hull_meV_per_atom": 6, "magnetic_order": "none"}, "notes_on_the_results": {"notes": ["The same calculation in plain r²SCAN gives 71.10 eV. Part of that difference is the core's own, and alike in all of the element's crystals.", "The remaining notes are on the crystal's structure and ground state.", "The crystal lies 6 meV per atom above another structure of this formula, one from Alexandria in space group I4_1md."]}, "run_times": {"this_property": ["HSE06 single point (3 atoms, 486 k-points): 42 s on 16 vCPUs (Intel Xeon).", "HSE06 ΔSCF core-level binding energy from a ground state and a spin-polarised core-hole run (54 atoms, 3×3×3 k-mesh): 3.3 h on 32 vCPUs (AMD EPYC).", "r²SCAN+rVV10 single point (3 atoms, 486 k-points): 26 s on 4 vCPUs (Intel Xeon).", "r²SCAN single point (3 atoms, 486 k-points): 30 s on 4 vCPUs (Intel Xeon).", "r²SCAN ΔSCF core-level binding energy from a ground state and a spin-polarised core-hole run (54 atoms, 3×3×3 k-mesh): 24 min on 16 vCPUs (Intel Xeon).", "Together these used 111 vCPU-hours."]}}